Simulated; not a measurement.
{"material": "amorphous SiO₂/largely crystalline HfO₂ with an oxide layer of 50% Mg and 50% Sc", "family": "dipole layers between amorphous silica and largely crystalline hafnia", "design": {"dopant": "Sc", "codopant": "Mg", "share": 50}, "added_cations_1e14_per_cm2": {"Mg": 3.63, "Sc": 3.63}, "method": "Learned potentials made this structure. NEP89 quenched the two films, and PET-MAD relaxed them, and then, with every mass set to 25 u, melted the middle of the stack at 5000 K, held it at 3200 K for 4.5 ps, cooled it to 1400 K in 9 ps and then to 100 K, and relaxed it. r²SCAN at 500 eV (PAW, Γ point, dipole correction) then relaxed it for up to 12 steps, towards 0.12 eV/Å. Atoms tagged 0 stayed where the potentials put them, and those tagged 2 moved as one body. The undoped stacks' and crystalline oxides' values were calculated beforehand in the DFT code, with the same PAW files. A threshold shift is the vacuum step of a blank, which is the same stack with a layer of HfO₂, less this stack's.", "check_against_measurements": "This method missed its check: for six elements, differences between mean shifts were 0.32 V off, where 0.25 was allowed and predicting no change gives 0.44. That supports a large change's direction, and not its size. The other quantities are unchecked. Measured with Sc alone, in other stacks: −0.05 V for a whole film of its oxide, with fixed charge taken out (Adachi et al., ECS Transactions 11(4), 157, 2007).", "limits": "There is no silicon channel, gate metal or fixed charge, and the layer was put at the interface by hand. The potentials have no explicit long-range electrostatics. PET-MAD's energies favour large dipoles more than r²SCAN's do, so it probably exaggerates differences between layers. The slab's free faces can set its gap. The melt's height is fixed by an assumed volume for each oxide, which the added thickness mostly repeats.", "note": "This is one small glass. Its step scatters from glass to glass by 0.6 to 1.2 V, depending on the layer, so only the mean of many is a prediction. A state's shares are as the DFT code divides it among the atoms, and another division would give other shares.", "zero_of_the_shifts": "The blank only adds HfO₂ to HfO₂, which should shift nothing, yet its vacuum step lies 0.26 ± 0.05 V from that of the stack with no layer, for an unknown cause. So the zero of these shifts is unsure by about that much, and those from the blank were mostly more negative than the measured ones.", "threshold_shift_of_all_cells_V": {"mean": -0.277, "standard_error": 0.072, "cells": 128, "mean_from_the_stack_with_no_layer": -0.012}, "r2SCAN": {"vacuum_step_hafnia_less_silica_eV": -1.22, "slab_gap_eV": 4.333, "highest_filled_state_shares": {"O": 0.96, "Si": 0.0, "Hf": 0.04, "Mg": 0.0, "Sc": 0.0}, "lowest_empty_state_shares": {"O": 0.4, "Si": 0.0, "Hf": 0.58, "Mg": 0.01, "Sc": 0.01}, "threshold_shift_V": 0.075, "largest_force_left_eV_per_angstrom": 0.081, "dopants": {"Mg": {"effective_coordination_number": 4.11, "oxygen_bond_angstrom": 2.003, "share_of_its_oxygens_on_Si": 0.44, "share_of_its_oxygens_on_Hf": 0.75}, "Sc": {"effective_coordination_number": 5.38, "oxygen_bond_angstrom": 2.095, "share_of_its_oxygens_on_Si": 0.59, "share_of_its_oxygens_on_Hf": 0.65}}, "Si_O_Si_bridges": 40, "oxygens_on_one_Si": 16, "O_O_bonds": 0}, "structure_from_the_learned_potentials": {"cell_angstrom": [10.5, 10.5, 28.0], "elements": "O O O O O O O O O Si O O Si Si O Si Si Si O O O O O O O Si O O O O O Si O O O O O O O O O O Si Si Si O Si O O O Si O O O Si Si O O Si Si Si O Si O Si Si O O Si O Si Si O Hf O O Hf Hf Hf O O Hf Hf O O O O Hf O O O O Hf Hf Hf Hf Hf O O O O Hf Hf O O O Hf O Hf O O O Hf Hf O O Hf O O Hf O Hf O O O Hf Hf O O O O O O Hf O O O O O O O O O O O O Mg O O Sc Sc Mg O O O Sc Mg Mg O Sc O O", "tags": "011011101101010001010010001001110010000111001101111111010001000001001111211122121221111211221111112221122222122211212222221212211111221222121111111111111111111111", "positions_angstrom": [[2.528, 2.356, 7.724], [2.188, 7.715, 11.14], [9.725, 0.901, 10.167], [9.384, 2.866, 5.451], [2.618, 1.321, 14.481], [1.935, 4.67, 11.355], [7.497, 6.796, 14.665], [5.701, 1.542, 8.109], [5.236, 1.634, 10.603], [2.339, 8.401, 9.652], [9.777, 0.232, 5.721], [9.852, 5.203, 12.433], [1.121, 2.605, 8.498], [1.238, 1.28, 13.628], [4.651, 5.591, 5.181], [5.046, 5.304, 8.335], [5.757, 1.38, 6.496], [10.042, 9.883, 9.673], [10.267, 6.33, 7.536], [2.921, 8.014, 18.086], [6.161, 8.542, 7.839], [0.676, 4.146, 8.341], [1.016, 7.87, 13.668], [8.3, 8.687, 6.169], [2.06, 7.514, 8.322], [2.782, 2.344, 6.105], [3.927, 6.642, 15.869], [6.246, 7.569, 5.396], [6.214, 5.723, 7.304], [9.105, 8.937, 10.644], [1.145, 9.554, 9.681], [8.788, 4.693, 11.289], [2.756, 3.814, 5.417], [6.211, 10.37, 6.022], [7.534, 2.373, 9.672], [10.495, 1.789, 7.656], [9.468, 9.701, 8.175], [2.093, 6.323, 6.012], [4.251, 1.66, 5.883], [3.899, 8.934, 9.477], [1.368, 2.371, 10.081], [6.41, 8.715, 10.457], [6.706, 8.83, 6.342], [8.045, 3.649, 6.037], [3.773, 5.465, 14.759], [4.141, 10.367, 12.468], [3.29, 5.213, 6.0], [7.624, 8.627, 12.841], [1.203, 0.097, 12.565], [4.993, 6.622, 9.311], [4.491, 1.397, 12.003], [5.443, 3.976, 9.199], [7.634, 0.432, 11.545], [7.324, 5.219, 11.471], [1.117, 7.121, 7.051], [8.441, 1.655, 10.794], [1.428, 1.684, 5.456], [7.371, 4.934, 5.209], [9.78, 4.975, 8.303], [1.856, 3.094, 11.459], [6.162, 5.963, 5.698], [6.855, 2.518, 6.061], [9.676, 9.382, 6.604], [8.59, 4.231, 7.477], [10.389, 1.69, 6.025], [5.386, 8.219, 9.255], [3.717, 4.89, 7.53], [0.492, 8.458, 6.359], [7.665, 9.289, 11.351], [9.338, 5.13, 9.831], [5.936, 2.448, 9.403], [7.538, 8.439, 14.472], [3.489, 9.101, 22.819], [7.972, 4.998, 15.88], [9.852, 4.379, 15.362], [3.62, 5.258, 19.077], [1.74, 2.7, 22.389], [1.741, 7.949, 22.386], [5.554, 3.244, 14.731], [6.992, 6.66, 22.755], [0.842, 8.86, 16.529], [3.489, 5.285, 21.288], [5.24, 7.948, 22.387], [1.344, 6.04, 16.803], [8.501, 3.611, 17.372], [3.224, 2.382, 11.912], [3.926, 2.632, 18.188], [10.494, 0.035, 21.288], [6.033, 4.425, 16.512], [1.62, 3.388, 17.326], [10.488, 3.851, 22.812], [5.239, 9.415, 20.999], [1.494, 1.873, 18.807], [7.309, 9.544, 17.285], [5.381, 4.266, 18.417], [10.24, 10.453, 16.194], [5.079, 0.999, 18.622], [6.905, 5.376, 19.173], [10.491, 6.661, 22.755], [3.492, 1.411, 22.761], [1.741, 4.164, 20.997], [10.436, 4.445, 17.372], [1.923, 7.56, 15.429], [8.743, 9.419, 20.995], [1.743, 1.438, 20.807], [8.744, 6.69, 20.801], [8.74, 2.698, 22.382], [10.491, 9.102, 22.813], [8.43, 2.019, 18.682], [6.988, 3.849, 22.808], [5.237, 1.436, 20.801], [6.992, 1.409, 22.752], [8.278, 6.95, 18.681], [2.043, 6.366, 18.637], [5.24, 6.687, 20.803], [8.656, 9.183, 15.441], [5.239, 2.699, 22.382], [8.74, 4.168, 20.994], [8.746, 1.439, 20.799], [10.49, 5.284, 21.287], [1.743, 6.686, 20.803], [6.991, 0.033, 21.286], [7.04, 0.221, 19.08], [3.49, 3.852, 22.814], [8.847, 8.76, 18.275], [6.99, 5.284, 21.286], [3.49, 0.034, 21.292], [0.111, 5.629, 19.131], [3.215, 9.013, 14.683], [10.277, 2.881, 18.954], [6.622, 7.651, 17.668], [3.276, 0.265, 19.199], [1.743, 9.413, 20.995], [8.742, 7.951, 22.383], [6.473, 2.637, 18.759], [3.49, 6.66, 22.758], [10.491, 1.41, 22.758], [5.238, 4.166, 20.992], [5.237, 9.932, 17.373], [6.991, 9.1, 22.812], [5.399, 1.844, 13.289], [0.297, 0.226, 19.136], [8.645, 0.792, 17.095], [9.054, 6.17, 17.09], [8.889, 2.986, 11.677], [3.65, 3.944, 15.338], [9.658, 3.503, 13.631], [2.409, 5.872, 14.009], [0.902, 2.702, 12.81], [2.39, 9.116, 12.748], [4.606, 0.0, 14.587], [1.848, 9.626, 18.246], [6.212, 9.211, 15.054], [10.446, 1.195, 14.643], [4.961, 1.648, 15.871], [2.947, 2.302, 16.243], [6.769, 5.723, 13.152], [4.716, 7.988, 17.168], [7.431, 3.904, 14.219], [1.195, 6.181, 12.373], [5.056, 5.158, 13.807], [1.578, 0.825, 17.037]]}, "structure_after_r2SCAN": {"cell_angstrom": [10.5, 10.5, 28.0], "elements": "O O O O O O O O O Si O O Si Si O Si Si Si O O O O O O O Si O O O O O Si O O O O O O O O O O Si Si Si O Si O O O Si O O O Si Si O O Si Si Si O Si O Si Si O O Si O Si Si O Hf O O Hf Hf Hf O O Hf Hf O O O O Hf O O O O Hf Hf Hf Hf Hf O O O O Hf Hf O O O Hf O Hf O O O Hf Hf O O Hf O O Hf O Hf O O O Hf Hf O O O O O O Hf O O O O O O O O O O O O Mg O O Sc Sc Mg O O O Sc Mg Mg O Sc O O", "tags": "011011101101010001010010001001110010000111001101111111010001000001001111211122121221111211221111112221122222122211212222221212211111221222121111111111111111111111", "positions_angstrom": [[2.528, 2.356, 7.724], [2.14, 7.758, 11.071], [9.715, 0.958, 10.114], [9.384, 2.866, 5.451], [2.448, 1.309, 14.378], [1.786, 4.73, 11.266], [7.23, 6.864, 14.482], [5.701, 1.542, 8.109], [5.208, 1.665, 10.624], [2.336, 8.451, 9.606], [9.777, 0.232, 5.721], [9.694, 5.258, 12.394], [1.121, 2.605, 8.498], [1.055, 1.296, 13.541], [4.651, 5.591, 5.181], [5.046, 5.304, 8.335], [5.757, 1.38, 6.496], [10.059, 9.936, 9.653], [10.267, 6.33, 7.536], [2.613, 8.106, 17.865], [6.161, 8.542, 7.839], [0.676, 4.146, 8.341], [0.777, 7.968, 13.487], [8.3, 8.687, 6.169], [2.06, 7.514, 8.322], [2.782, 2.344, 6.105], [3.643, 6.668, 15.725], [6.246, 7.569, 5.396], [6.214, 5.723, 7.304], [9.125, 8.978, 10.609], [1.166, 9.629, 9.628], [8.68, 4.724, 11.232], [2.756, 3.814, 5.417], [6.211, 10.37, 6.022], [7.507, 2.403, 9.624], [10.495, 1.789, 7.656], [9.468, 9.701, 8.175], [2.093, 6.323, 6.012], [4.251, 1.66, 5.883], [3.895, 8.967, 9.427], [1.387, 2.362, 10.073], [6.397, 8.747, 10.399], [6.706, 8.83, 6.342], [8.045, 3.649, 6.037], [3.508, 5.549, 14.564], [3.945, 10.406, 12.371], [3.29, 5.213, 6.0], [7.588, 8.644, 12.71], [1.007, 0.146, 12.451], [4.974, 6.635, 9.298], [4.39, 1.418, 11.99], [5.412, 3.978, 9.199], [7.614, 0.464, 11.469], [7.201, 5.224, 11.32], [1.117, 7.121, 7.051], [8.417, 1.688, 10.737], [1.428, 1.684, 5.456], [7.371, 4.934, 5.209], [9.78, 4.975, 8.303], [1.819, 3.16, 11.431], [6.162, 5.963, 5.698], [6.855, 2.518, 6.061], [9.676, 9.382, 6.604], [8.59, 4.231, 7.477], [10.389, 1.69, 6.025], [5.367, 8.23, 9.229], [3.717, 4.89, 7.53], [0.492, 8.458, 6.359], [7.661, 9.331, 11.258], [9.324, 5.17, 9.817], [5.903, 2.455, 9.404], [7.388, 8.494, 14.309], [3.126, 9.225, 22.542], [7.644, 5.093, 15.668], [9.527, 4.432, 15.201], [3.26, 5.386, 18.828], [1.377, 2.824, 22.112], [1.378, 8.073, 22.11], [5.271, 3.338, 14.6], [6.629, 6.784, 22.479], [0.589, 8.971, 16.358], [3.126, 5.409, 21.012], [4.877, 8.072, 22.111], [0.997, 6.145, 16.582], [8.133, 3.747, 17.191], [3.232, 2.545, 11.916], [3.487, 2.771, 18.054], [10.131, 0.16, 21.011], [5.702, 4.536, 16.317], [1.284, 3.538, 17.089], [10.125, 3.975, 22.536], [4.876, 9.54, 20.722], [1.188, 2.03, 18.554], [6.985, 9.655, 16.996], [5.031, 4.392, 18.22], [9.96, 10.558, 16.151], [4.719, 1.13, 18.222], [6.556, 5.512, 18.907], [10.128, 6.785, 22.478], [3.128, 1.535, 22.484], [1.378, 4.288, 20.72], [10.081, 4.557, 17.176], [1.63, 7.646, 15.257], [8.38, 9.543, 20.718], [1.379, 1.562, 20.53], [8.38, 6.814, 20.524], [8.377, 2.822, 22.105], [10.128, 9.227, 22.536], [8.062, 2.144, 18.423], [6.624, 3.973, 22.532], [4.874, 1.56, 20.524], [6.628, 1.533, 22.475], [7.977, 7.096, 18.428], [1.693, 6.491, 18.399], [4.877, 6.811, 20.527], [8.475, 9.243, 15.281], [4.876, 2.823, 22.106], [8.377, 4.292, 20.717], [8.383, 1.564, 20.522], [10.127, 5.408, 21.01], [1.38, 6.81, 20.527], [6.628, 0.157, 21.01], [6.623, 0.307, 18.77], [3.127, 3.976, 22.538], [8.554, 8.898, 17.981], [6.626, 5.409, 21.01], [3.127, 0.158, 21.016], [-0.273, 5.785, 18.89], [3.006, 9.039, 14.583], [9.934, 2.982, 18.697], [6.298, 7.797, 17.474], [2.979, 0.356, 18.927], [1.38, 9.537, 20.718], [8.379, 8.075, 22.107], [6.101, 2.748, 18.512], [3.127, 6.784, 22.482], [10.128, 1.534, 22.482], [4.875, 4.29, 20.716], [4.837, 10.014, 16.941], [6.628, 9.225, 22.535], [5.259, 1.76, 13.339], [-0.046, 0.335, 18.8], [8.253, 0.942, 16.827], [8.726, 6.291, 16.842], [8.822, 3.023, 11.63], [3.342, 4.012, 15.079], [9.589, 3.52, 13.526], [2.151, 5.972, 13.832], [0.838, 2.75, 12.749], [2.242, 9.189, 12.642], [4.382, 0.047, 14.646], [1.588, 9.744, 18.022], [6.069, 9.304, 14.85], [10.254, 1.266, 14.542], [4.686, 1.812, 15.926], [2.629, 2.45, 16.067], [6.52, 5.758, 12.953], [4.394, 8.046, 16.972], [7.095, 4.001, 14.035], [0.994, 6.279, 12.206], [4.792, 5.249, 13.619], [1.324, 0.962, 16.825]]}, "run_times": ["melt and quench of 2 cells with the learned potential PET-MAD, 64 runs (162 atoms): 2,001 to 4,975 s each on 4 vCPUs (AMD EPYC, Intel Xeon).", "r²SCAN relaxation, 128 runs (162 atoms): 108 to 693 s each on 16 vCPUs (AMD EPYC, Intel Xeon).", "HSE06 single point, 4 runs (162 atoms): 415 to 692 s each on 16 vCPUs (AMD EPYC)."]}